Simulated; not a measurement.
{"formula": "RbTlSe3", "space_group": "Cmc2_1", "property": "Bader charges", "method": {"name": "r²SCAN+rVV10, with Bader's analysis of the density", "program": "our DFT code", "known_error": "In our tests on over 100 crystals, our DFT code's and VASP's mean charges of an element differed by 0.01 e in the median, and by about 0.3 e at most, in perchlorates, where our DFT code's match a calculation with all the electrons."}, "notes": ["Sites are numbered by element in the order of the structure's list, and are given only where an element's atoms differ by 0.05 e or more.", "A Bader charge is not an oxidation state: in a salt it's usually smaller, and in an alloy it also counts how the atoms share the space.", "Our own script averages the atoms' charges, and gives any maximum of the density on a bond between two like atoms of a non-metal or metalloid to those atoms.", "The values leave out spin–orbit coupling.", "The remaining notes are on the crystal's structure and ground state.", "Without spin–orbit coupling, a narrow gap in r²SCAN+rVV10 of a compound of Sb, Te, Hg or Tl can be too wide as well as too narrow."], "structure": {"cell": {"a": 7.549, "b": 10.608, "c": 7.731}, "sites": [["Rb", "4a", 0, 0.0711, 0], ["Tl", "4a", 0, 0.4001, 0.217], ["Se", "4a", 0, 0.2848, 0.658], ["Se", "8b", 0.2451, 0.3265, 0.8444]], "relaxed_in": "r²SCAN+rVV10", "starting_structure": "a calculated one, made by putting other elements into a structure from the Materials Project or the Crystallography Open Database and relaxing it with the learned potential PET-OMat"}, "values": {"mean_charges_e": {"Rb": 0.8, "Tl": 0.54, "Se": -0.45}, "charges_of_unlike_sites_e": {"Se1": -0.13, "Se2": -0.6}, "mean_basin_volumes_Å3": {"Rb": 27.6, "Tl": 32.5, "Se": 31.5}}, "ground_state": {"method": "r²SCAN+rVV10", "program": "our DFT code", "energy_above_hull_meV_per_atom": 39, "magnetic_order": "none"}, "run_times": {"this_property": ["Our DFT code, r²SCAN+rVV10 single point with Bader charges (10 atoms, 128 k-points): 66 s on 4 vCPUs (Intel Xeon)."]}}